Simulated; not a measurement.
{"formula": "YMg5Rh", "space_group": "Cmcm", "property": "surface energy and work function", "of": {"face": "(0 1 0)", "terminations": ["2 Mg, with Y at 0.13 Å beneath it as cut", "2 Mg, with 2 Mg at 1.00 Å and Y at 1.14 Å beneath it as cut"]}, "method": {"name": "r²SCAN on a slab", "program": "dft", "known_error": "In our r²SCAN tests, work functions were 0.2 eV too low on average and up to 0.7 (37 faces of 16 crystals), and five elements' mean surface energies within 21% of measurement; compounds' are untested."}, "notes": ["The surface stress is rough: in our test on one face of a metal, it went from 0.8 to 1.9 N/m with the mesh and the thickness.", "The cut breaks 23.1 Mg–Mg (3.11 to 3.20 Å), 16.5 Y–Mg (3.38 to 3.73 Å) and 3.3 Y–Rh (2.95 Å) bonds per nm², for the two new faces together.", "The slab's two sides differ, so its energy and stress are their means, and any pair of numbers is in the order of the terminations.", "The slab is bare and stoichiometric. A learned potential (PET-OMat) chose its cut and starting positions, from which r²SCAN relaxed it, with its middle held. A reconstruction may have been missed, and no other thickness was tried."], "structure": {"cell": {"a": 4.267, "b": 10.046, "c": 14.2}, "sites": [["Y", "4c", 0, 0.1132, 0.25], ["Mg", "4a", 0, 0, 0], ["Mg", "8f", 0, 0.2953, 0.5758], ["Mg", "8f", 0, 0.4002, 0.1432], ["Rh", "4c", 0, 0.8197, 0.25]], "relaxed_in": "r²SCAN", "starting_structure": "a guess, made by putting other elements into another crystal's structure, and relaxing or resizing it with learned potentials", "slab": {"atoms": 42, "thickness_A": 15.1, "surface_cell": {"a": 4.27, "b": 14.2, "gamma": 90.0}}}, "values": {"mean_surface_energy_J_per_m2": 0.94, "work_function_eV": [3.16, 3.49], "mean_tensile_surface_stress_averaged_over_directions_N_per_m": 0.9, "outer_atoms_move_out_from_slab_middle_A": [{"Mg": 0.0}, {"Mg": -0.07}]}, "ground_state": {"method": "r²SCAN", "program": "dft", "energy_above_hull_meV_per_atom": 0, "magnetic_order": "none"}, "notes_on_the_results": {"notes": ["Another cut of this face gives 0.93 J/m²."]}, "run_times": {"this_property": ["The learned potential PET-OMat, first guess at the structure, which DFT may not use (14 atoms): 11 s on 4 vCPUs (Intel Xeon).", "The learned potential PET-OMat, screening and relaxations of candidate slabs, 3 runs (at most 112 atoms): from 35 s (1 face) to 6.5 min (13 faces) on 16 vCPUs, summing to 7.7 min.", "r²SCAN relaxation in a fixed cell, 5 runs (cell with vacuum): from 16 s (14 atoms, 81 k-points, 4 steps) to 63 s (84 atoms, 12 k-points, 5 steps) on 16 vCPUs, summing to 3.5 min.", "r²SCAN single point, 9 runs: from 13 s (14 atoms, 676 k-points) to 70 s (84 atoms, 24 k-points, cell with vacuum) on 16 vCPUs, summing to 5.5 min.", "Together these used 4.5 vCPU-hours.", "These runs were for 5 cuts of its faces together."]}}